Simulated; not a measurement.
{"formula": "ScZr2InC", "space_group": "P4/mmm", "property": "optical response and colour of a metal", "method": {"name": "r²SCAN", "program": "dft", "known_error": "In our tests on 21 metals, its reflectance near 633 nm missed the measured one by 4 percentage points in the median, but by 19 to 28 in copper, TiN and AuAl₂, and in an earlier test by 38 in VN."}, "notes": ["The spectrum is that of independent particles, without local fields or spin–orbit coupling. The free electrons' damping isn't calculated, but taken as 0.1 eV. The transitions between bands are smeared by 0.1 eV, and their lifetimes, which would smooth peaks and dips, are left out.", "A reflectance is a flat surface's at normal incidence, and the colour is that of its mirror reflection in daylight. They and ε are means over polarisations. The film is free-standing and has that mean ε, and the sunlight is AM1.5G. The sphere is far smaller than the wavelength, and a value for a range is a mean over photon energy.", "The lowest plasmon is taken as the first energy at which ε₁ rises through zero with an ε₂ under 2, or under 5 if that zero is sharp. The strongest peak of energy loss can lie far higher. Over 8 eV ε₁ often grazes zero, so the plasmon can be many eV wide, and another zero could have counted. Its energy hasn't been tested against measurement."], "structure": {"cell": {"a": 4.57, "c": 4.524}, "sites": [["Sc", "1a", 0, 0, 0], ["Zr", "2e", 0, 0.5, 0.5], ["In", "1c", 0.5, 0.5, 0], ["C", "1b", 0, 0, 0.5]], "relaxed_in": "r²SCAN", "starting_structure": "a calculated one from the Alexandria database"}, "values": {"unscreened_plasma_energy_of_free_electrons_eV": 3.58, "least_unscreened_plasma_energy_over_polarisations_eV": 3.48, "polarisation_of_plasmon_and_onset": "none, as they are those of the mean ε", "lowest_plasmon_eV": 15.07, "interband_onset_eV": null, "reflectance_percent": {"450 nm": 60, "550 nm": 51, "633 nm": 47, "650 nm": 46}, "permittivity_at_633_nm": {"ε1": 18, "ε2": 16}, "interband_ε2": {"0.5 eV": 1.4, "0.75 eV": 4.0, "1 eV": 7.5, "1.25 eV": 11, "1.5 eV": 11, "2 eV": 17, "3 eV": 17, "5 eV": 8.2}, "colour_CIELAB": {"L*": 77, "a*": 0, "b*": -8, "C*": 8}, "sunlight_absorbed_by_an_opaque_piece_percent": 53, "daylight_through_a_10_nm_film_percent": 18, "width_of_hyperbolic_range_eV": 0.0, "absorption_of_a_small_sphere_in_water_um2_per_um3": {"400 to 700 nm": 8.7, "700 to 1350 nm": 3.6}, "mean_interband_ε2_from_800_to_2500_nm": 7.4}, "ground_state": {"method": "r²SCAN", "program": "dft", "energy_above_hull_meV_per_atom": 20, "magnetic_order": "none"}, "notes_on_the_results": {"notes": ["The free electrons' plasma energy is 3.58 eV (3.5 across c and 3.8 along c). The mean ε₁ first rises through zero at 0.72 eV, but with an ε₂ of 6.9 that is too damped to count as a plasmon. The lowest zero that is sharp, or has little loss, is the plasmon at 15.07 eV.", "Up to 8 eV, the mean ε₂ of the transitions between bands has local peaks of 31 at 2.7 eV, 11 at 4.3 eV and 10 at 5.8 eV. It is already over 1 at 0.3 eV, the lowest energy that is looked at, so no onset is given. A clear window, in which it stays under 1 just above the plasmon, is looked for only where the plasmon lies under 5 eV.", "Between 0.5 and 5 eV, a small sphere of it in water absorbs with its most prominent peak at 0.76 eV, where its cross-section for each volume is 7.7 μm² per μm³ and ε is −4.0 + 5.7i for the polarisation that absorbs most. By 5 eV that cross-section has risen further, to 50. The sphere's plasmon needs ε₁ near −3.5 and a small ε₂.", "From 3.72 eV to 4.26 eV, ε₁ is negative for one polarisation and positive for another, and that is the widest of several such stretches. But to count as hyperbolic it has to be larger in size than ε₂ in both, and no such range is 0.05 eV wide. Within that stretch it comes nearest at 4.10 eV, where ε is 2.7 + 10i across c and −1.8 + 6.8i along c."]}, "run_times": {"this_property": ["r²SCAN single point with independent-particle optics (5 atoms, 600 k-points, 150-point k-mesh for the optics, 71 bands, k·p interpolation between the k-points): 25 s on 4 vCPUs (AMD EPYC)."]}}